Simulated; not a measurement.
{"step": "Ti(NH)Br4* + H* → Ti(NH)Br3* + HBr*", "face": "TiN(100)", "about": "Part of a network of reactions for the thermal atomic layer deposition of TiN on itself. The slab was cut from the crystal at rev-vdW-DF2's lattice (a = 4.230 Å), and is 6.4 Å thick, with its lowest 50% of atoms held and N and Ti outermost. In rev-vdW-DF2 it had the lowest surface energy of 6 endings with the film's own formula, of 6 low-index faces that aren't polar, each in its smallest cell. In rev-vdW-DF2's tests of this slab with Cl, CO and an adatom, a finer k-mesh than the energies' moved an energy of adsorption by up to 0.03 eV (1.4%), a wider cell (where the site was the same) by 0.010 eV (0.5%), and more held layers by 0.12 eV (6.2%), where the percentages are of those energies' mean size. Its low work function can bring the program's warning of density in the vacuum, but 7.5 Å more vacuum moved the energies of NH₃, NH₂ and Br by under 0.001 eV (0.1% of their binding). Vibrations are taken on a rigid slab, so by the reduced mass the stretch of a bond to one of its N, other than H's, can be a quarter or more too low.", "method": "Plane-wave PAW DFT in our DFT code. rev-vdW-DF2 made the structures and vibrations, from starts that learned potentials proposed, and r²SCAN+rVV10, optB88-vdW and RPBE are single points on those structures. optB88-vdW is close kin to rev-vdW-DF2, so their agreement shows little, and RPBE has no dispersion, so it binds large fragments too weakly. A star marks what is adsorbed. Each fragment is alone in its cell on a clean face, where a film that grows is crowded and rough. Energies are electronic, with no zero-point energy unless they say so. The slab is Ti48N48, with its lowest 48 atoms held, in a cell of 1.07 nm² by 25 Å, with a dipole correction. Its k-mesh is 2×2 shifted for structures and 3×3 for energies, which are extrapolated from a Gaussian smearing of 0.2 eV. Each energy had a search for lower electronic states. rev-vdW-DF2's also tested for a magnet, and the other methods have spin only where it found one. Reactants and products are each at their lowest found, and apart, from runs that aren't among those timed here.", "search": "The learned potential PET-MAD began 36 scans and 80 guesses with the bonds half made, and refined the lowest.", "known_errors": ["Against 9 binding energies of H, O and small molecules on Ru, Rh and Ir, derived from measurements, the mean absolute error was 0.33 eV (29% of the mean size) in rev-vdW-DF2, 0.49 (43%) in r²SCAN+rVV10, 0.33 (29%) in optB88-vdW and 0.29 (25%) in RPBE. In rev-vdW-DF2, all of them were too strong. RPBE's error is mostly that of NH₃ and two alkanes, which it binds too weakly or not at all. In rev-vdW-DF2, 7 differences between them of over 0.2 eV (0.61 on average) were 25% off, and 100% had the right sign. So rev-vdW-DF2 missed our pass mark (0.2 eV and 25%, with differences under 50% off and 85% right in sign). Trends between faces are barely tested. No measured case had a halogen, a precursor or a large ligand, or was on Mo or a compound.", "In all 26 whole reactions that were checked against tabulated enthalpies (of metal halides, carbonyls and RuO₄), all four methods put the way from the gaseous precursor to the film too far uphill, by a mean 1.6 to 1.9 eV a molecule (47% to 57% of the mean size). Their spread doesn't show this error, and how it's shared among the steps is unknown.", "A random 162 steps were searched again on PET-MAD alone, about three times as hard and from another seed. In rev-vdW-DF2 its top was over 0.1 eV lower (about 14% of a typical barrier) in 24, and that much higher in 11. Only 10 of the lower ones were converged saddles that lead to the products, and those were at most 0.5 eV lower.", "As a test of the program alone, VASP made r²SCAN+rVV10 single points on the same structures for 1099 steps of smaller fragments without spin. Its barriers differed from our DFT code's by a mean 0.004 eV (0.6% of their mean size), and by at most 0.03."], "outcome": "Its barrier is unknown, which doesn't show that the step is slow. The search with the potential found no path from these reactants to these products.", "notes": ["HBr* has no energy, as it relaxed to Br* + H*."], "run_times": ["a search for a fragment's poses with the learned potential PET-MAD (103 atoms): 538 s on 16 vCPUs (AMD EPYC).", "a search for a step's saddles with the learned potential PET-MAD (104 atoms): 2,462 s on 16 vCPUs (AMD EPYC)."]}